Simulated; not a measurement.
{"formula": "CrSe2", "space_group": "P6_3/mmc", "property": "one free layer's structure and bands, and the energy to peel it off the crystal", "method": {"name": "r²SCAN+rVV10, with HSE06 for the gap that is marked so", "program": "dft", "known_error": "Layers with moments or a Hubbard U are all but untested against measurement, and in our tests of r²SCAN+rVV10 on others its exfoliation energies lay within the wide scatter of measurements for three crystals and 35% under the one measurement for a fourth, the gaps of 11 monolayers were on average a fifth narrower than tunnelling spectra give on a substrate (which itself narrows them), and the ionisation energies of three dichalcogenides were within 0.15 eV of the usual values on a substrate, so that with the narrow gaps their affinities came out 0.4 to 0.6 eV too large, while wide-gap BN's ionisation energy was 1.5 eV too small. Those tests were all without HSE06."}, "notes": ["The gap is called direct or indirect in the zone of the layer's magnetic cell.", "Here k is in the reciprocal vectors of the layer's cell.", "The layer's values leave out spin–orbit coupling.", "The free layer keeps the order of spins that it has within the crystal, and no other was tried.", "The crystal's spins or orbitals distort it. The bulk structure given here averages that out, but the layer keeps it, and its strain and contacts are counted from the distorted crystal.", "The shortest contact between the crystal's layers is Se–Se.", "The layer was relaxed with about 14 Å of vacuum between its images, keeping its symmetry, and wasn't tested for distortions or unstable vibrations. Its cell is converged to about 0.3% by its stress, with any steps made between relaxations in fixed cells.", "The space group and the ground state are the bulk crystal's, as are the sizes of the errors in the later notes, though their warnings about the method hold for the layer too.", "The remaining notes are on the crystal's structure and ground state.", "Without a U, the gap in r²SCAN+rVV10 of a compound with moments on an open d shell can be several times too narrow.", "r²SCAN+rVV10 can choose the wrong magnetic order, or give one to a crystal that really has none."], "caution": "Some of these results are doubtful; see the notes after them.", "structure": {"free_layer": {"layer_group_in_its_standard_setting": "cm2m", "cell": {"a": 5.661, "b": 6.641, "gamma": 90.0}, "columns": ["element", "x", "y", "height_Å", "moment_within_its_sphere_μB"], "atoms": [["Cr", 0.0815, 0.0, 0.0, 2.18], ["Cr", 0.0815, 0.5, 0.0, -2.18], ["Cr", 0.5815, 0.25, 0.0, 2.18], ["Cr", 0.5815, 0.75, 0.0, -2.18], ["Se", 0.4167, 0.0, -1.573, -0.07], ["Se", 0.4167, 0.5, -1.573, 0.07], ["Se", 0.9167, 0.25, -1.573, -0.07], ["Se", 0.9167, 0.75, -1.573, 0.07], ["Se", 0.4167, 0.0, 1.573, -0.07], ["Se", 0.4167, 0.5, 1.573, 0.07], ["Se", 0.9167, 0.25, 1.573, -0.07], ["Se", 0.9167, 0.75, 1.573, 0.07]], "relaxed_in": "r²SCAN+rVV10"}, "bulk_crystal": {"cell": {"a": 3.3, "c": 12.868}, "sites": [["Cr", "2c", "1/3", "2/3", 0.25], ["Se", "4f", "1/3", "2/3", 0.628]], "relaxed_in": "r²SCAN+rVV10", "starting_structure": "a guess, made by putting other elements into another crystal's structure, and relaxing or resizing it with learned potentials"}}, "values": {"exfoliation_energy_meV_per_Å2": 21.4, "exfoliation_energy_meV_per_atom": 67, "layer_band_gap_eV": 0.53, "layer_gap_is_direct": null, "layer_least_direct_gap_eV": 0.63, "layer_least_direct_gap_at": "a point near k = (0.43, 0.22)", "layer_band_gap_hse06_eV": 0.57, "layer_ionisation_energy_eV": 5.95, "layer_electron_affinity_eV": 5.43, "layer_magnetic_order": "antiferromagnetic", "layer_thickness_between_outermost_nuclei_Å": 3.15, "layer_strain_when_freed_percent": {"least": -0.2, "greatest": -0.1}, "layer_spacing_in_the_crystal_Å": 6.43, "shortest_contact_between_layers_Å": 3.78}, "ground_state": {"method": "r²SCAN+rVV10", "program": "dft", "energy_above_hull_meV_per_atom": 150, "magnetic_order": "antiferromagnetic", "kind_of_order_is_decided_in_this_method": false}, "notes_on_the_results": {"notes": ["Those differ slightly, which adds to the error of any difference between the runs, and can by itself fail a check.", "The layer's gap comes out indirect, with its valence top at a point near k = (0.43, 0.11) and its conduction bottom at a point near k = (0.43, 0.5), but by under 0.1 eV, too little for the method to settle.", "In HSE06, by the DFT code, at the same positions and without spin–orbit coupling, the layer's gap is 0.57 eV. The crystal's gap in HSE06 is 0.37 eV.", "The cell given is the layer's magnetic one, with 4 times the area of its chemical cell.", "The remaining notes are on the crystal's structure and ground state.", "Another structure of this formula, one from the Materials Project in space group P-3m1, lies 107 meV per atom below the crystal.", "The magnetic order is undecided, since the states that were compared may fill their orbitals differently.", "In its magnetic order, a distortion strains the crystal by up to 0.8% and shifts atoms by up to 0.05 Å, which is averaged out in the structure that is given."]}, "run_times": {"this_property": ["r²SCAN+rVV10 single point, 5 runs (24 atoms, 90 k-points, spin-polarised): 20 to 29 s each on 16 vCPUs (AMD EPYC), summing to 2.0 min.", "r²SCAN+rVV10 single point, 2 runs (12 atoms, 30 k-points, spin-polarised, cell with vacuum): 30 to 32 s each on 4 vCPUs (AMD EPYC).", "r²SCAN+rVV10 relaxation in a fixed cell, 4 runs (12 atoms, 30 k-points, spin-polarised, cell with vacuum): from 14 s to 16 s (both of those: 3 steps) on 16 vCPUs (AMD EPYC), summing to 61 s.", "r²SCAN+rVV10 single point with band energies (12 atoms, 30 k-points, bands at 60 k-points, spin-polarised, cell with vacuum): 46 s on 16 vCPUs (AMD EPYC).", "r²SCAN+rVV10 single point with band energies (12 atoms, 30 k-points, bands at 35 k-points, spin-polarised, cell with vacuum): 28 s on 16 vCPUs (AMD EPYC).", "HSE06 single point with band energies (12 atoms, 12 k-points, bands at 9 k-points, spin-polarised, cell with vacuum): 2.2 min on 16 vCPUs (AMD EPYC).", "HSE06 single point with band energies (24 atoms, 18 k-points, bands at 5 k-points, spin-polarised): 57 s on 32 vCPUs (AMD EPYC).", "PBEsol+U single point, 4 runs (12 atoms, 9 k-points, spin-polarised, cell with vacuum): 12 to 17 s each on 4 vCPUs (AMD EPYC), summing to 59 s.", "PBEsol+U search for the lowest filling of the orbitals, 2 runs (spin-polarised, light settings): 21 s (12 atoms, 9 k-points, cell with vacuum) and 23 s (24 atoms, 8 k-points) on 4 vCPUs (AMD EPYC).", "HSE06 single point (12 atoms, 12 k-points, spin-polarised, cell with vacuum): 37 s on 16 vCPUs (AMD EPYC).", "PBEsol+U single point, 4 runs (24 atoms, 8 k-points, spin-polarised): 15 to 21 s each on 4 vCPUs (AMD EPYC), summing to 71 s.", "HSE06 single point (24 atoms, 18 k-points, spin-polarised): 11 min on 16 vCPUs (AMD EPYC).", "Together these used 5.6 vCPU-hours."]}}